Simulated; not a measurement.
{"formula": "SrLa2In6", "space_group": "P6/mmm", "property": "optical response and colour of a metal", "method": {"name": "r²SCAN", "program": "dft", "known_error": "In our tests on 21 metals, its reflectance near 633 nm missed the measured one by 4 percentage points in the median, but by 19 to 28 in copper, TiN and AuAl₂, and in an earlier test by 38 in VN."}, "notes": ["The spectrum is that of independent particles, without local fields or spin–orbit coupling. The free electrons' damping isn't calculated, but taken as 0.1 eV. The transitions between bands are smeared by 0.1 eV, and their lifetimes, which would smooth peaks and dips, are left out.", "A reflectance is a flat surface's at normal incidence, and the colour is that of its mirror reflection in daylight. They and ε are means over polarisations. The film is free-standing and has that mean ε, and the sunlight is AM1.5G. The sphere is far smaller than the wavelength, and a value for a range is a mean over photon energy. The dip is the lowest clear local minimum from 390 to 750 nm, and its place is only rough.", "r²SCAN misplaces the f levels of La, so the transitions from or to them are unreliable.", "The lowest plasmon is taken as the first energy at which ε₁ rises through zero with an ε₂ under 2, or under 5 if that zero is sharp. The strongest peak of energy loss can lie far higher. Over 8 eV ε₁ often grazes zero, so the plasmon can be many eV wide, and another zero could have counted. Its energy hasn't been tested against measurement."], "values": {"unscreened_plasma_energy_of_free_electrons_eV": 4.0, "least_unscreened_plasma_energy_over_polarisations_eV": 3.66, "polarisation_of_plasmon_and_onset": "along c", "lowest_plasmon_eV": 11.9, "interband_onset_eV": null, "reflectance_percent": {"450 nm": 46, "550 nm": 55, "633 nm": 60, "650 nm": 62}, "permittivity_at_633_nm": {"ε1": -5.7, "ε2": 18}, "dip_in_reflectance": {"wavelength_nm": 450, "reflectance_percent": 46}, "interband_ε2": {"0.5 eV": 47, "0.75 eV": 30, "1 eV": 24, "1.25 eV": 24, "1.5 eV": 30, "2 eV": 17, "3 eV": 14, "5 eV": 5.9}, "plasmonic_quality_−ε1/ε2_at_633_nm": 0.32, "colour_CIELAB": {"L*": 79, "a*": 1, "b*": 8, "C*": 8}, "sunlight_absorbed_by_an_opaque_piece_percent": 41, "daylight_through_a_10_nm_film_percent": 28, "width_of_hyperbolic_range_eV": 0.0, "absorption_of_a_small_sphere_in_water_um2_per_um3": {"400 to 700 nm": 18, "700 to 1350 nm": 4.8}, "mean_interband_ε2_from_800_to_2500_nm": 29}, "structure": {"cell": {"a": 8.642, "c": 4.013}, "sites": [["Sr", "1a", 0, 0, 0], ["La", "2c", "1/3", "2/3", 0], ["In", "6k", 0.335, 0, 0.5]], "relaxed_in": "r²SCAN", "starting_structure": "a calculated one from the Alexandria database"}, "ground_state": {"method": "r²SCAN", "program": "dft", "energy_above_hull_meV_per_atom": 48, "magnetic_order": "none"}, "notes_on_the_results": {"notes": ["The free electrons' plasma energy is 4.00 eV (3.7 across c and 4.6 along c). The plasmon is given for light polarised along c, where the crystal conducts best. That polarisation's ε₁ first rises through zero at 1.19 eV, but with an ε₂ of 24 that is too damped to count as a plasmon. The lowest zero that is sharp, or has little loss, is the plasmon at 11.90 eV.", "Up to 8 eV, the mean ε₂ of the transitions between bands has a local peak of 30 at 1.5 eV. For light polarised along c, the ε₂ of the transitions between bands is already over 1 at 0.3 eV, the lowest energy that is looked at, so no onset is given. A clear window, in which it stays under 1 just above the plasmon, is looked for only where the plasmon lies under 5 eV.", "At 633 nm, depending on the polarisation, it reflects 58% across c and 65% along c, a contrast of 8 points by the unrounded values.", "The absorption of a small sphere of it in water has no strong, clear peak between 0.5 and 5 eV, but rises to 70 μm² per μm³ by 5 eV. The sphere's plasmon needs ε₁ near −3.5 and a small ε₂.", "From 1.33 eV to 1.67 eV, ε₁ is negative for one polarisation and positive for another, and that is the widest of several such stretches. But to count as hyperbolic it has to be larger in size than ε₂ in both, and no such range is 0.05 eV wide. Within that stretch it comes nearest at 1.49 eV, where ε is 7.1 + 29i across c and −8.4 + 33i along c."]}, "run_times": {"this_property": ["r²SCAN single point with independent-particle optics (9 atoms, 275 k-points, 157 bands, k·p interpolation between the k-points): 91 s on 4 vCPUs (AMD EPYC)."]}}